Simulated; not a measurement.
{"formula": "NbNiRh2", "space_group": "P4/mmm", "property": "relaxed structure and formation energy", "method": {"name": "r²SCAN", "program": "dft", "known_error": "On magnetic metals in our tests, it missed measured formation enthalpies by 0.08 eV per atom and volumes by 2% on average. Its competing phases and elements may have used any of our builds. Put on one zero, their energies agreed within 0.13 meV per atom in nine of ten, but about one magnetic run in fifty ended in another state."}, "notes": ["A learned potential took the relaxation's first steps, and DFT finished it. No distortion of lower symmetry was looked for, except any that an order of spins or orbitals brings, so the crystal may be unstable against one.", "The hull is built from a list of measured and predicted phases of these elements, in the same method. Most of those were relaxed by a learned potential and then loosely by DFT, which in a few left the potential's cell as it was.", "In our tests the cohesive energies of 22 transition metals missed by 0.4 eV per atom on average, and a compound carries its elements' errors in proportion.", "The states at the Fermi level are averaged over about 0.1 eV.", "The formation energy is relative to bcc Nb, ferromagnetic fcc Ni and fcc Rh.", "Our list of phases has no other structure of this formula, so none was compared.", "r²SCAN can give a metal moments that are too large, or that the real one lacks, and can choose the wrong order."], "values": {"formation_energy_eV_per_atom": -0.48, "energy_above_hull_meV_per_atom": 2, "cohesive_energy_eV_per_atom": 5.97, "band_gap_eV": 0.0, "states_at_fermi_level_per_eV_per_atom": 0.4, "unenhanced_sommerfeld_coefficient_mJ_per_K2_per_mol_of_atoms": 0.95, "density_g_per_cm3": 10.79, "volume_Å3_per_atom": 13.75, "magnetic_order": "ferromagnetic", "kind_of_order_is_decided_in_this_method": true, "net_moment_μB_per_formula_unit": 0.67, "dimensions_of_bonding": 3, "is_polar": false, "nearest_neighbours_Å": {"Nb–Rh": 2.67, "Ni–Rh": 2.67}, "neighbours": {"Nb": "8 Rh at 2.67 Å and 4 Ni at 2.73 Å [cuboctahedron]", "Ni": "8 Rh at 2.67 Å and 4 Nb at 2.73 Å [cuboctahedron]", "Rh": "4 Nb at 2.67 Å, 4 Ni at 2.67 Å and 4 Rh at 2.73 Å [cuboctahedron]"}, "shortest_distances_of_other_pairs_Å": {"Nb–Nb": 3.69, "Ni–Ni": 3.69}, "lowest_mixture_of_other_formulas": [{"formula": "NbRh3", "space_group": "P6_3/mmc", "share_of_atoms": 0.667, "formation_energy_eV_per_atom": -0.582, "structure_is_from": "the Materials Project"}, {"formula": "NbNi3", "space_group": "Pmmn", "share_of_atoms": 0.333, "formation_energy_eV_per_atom": -0.281, "structure_is_from": "the Materials Project"}], "energy_above_that_mixture_meV_per_atom": 2}, "structure": {"cell": {"a": 3.862, "c": 3.688}, "sites": [["Nb", "1a", 0, 0, 0], ["Ni", "1c", 0.5, 0.5, 0], ["Rh", "2e", 0, 0.5, 0.5]], "relaxed_in": "r²SCAN", "before_relaxation": {"source": "a calculated one from the Alexandria database", "space_group": "P4/mmm", "cell": {"a": 3.896, "c": 3.743}, "sites": [["Nb", "1a", 0, 0, 0], ["Ni", "1c", 0.5, 0.5, 0], ["Rh", "2e", 0, 0.5, 0.5]]}}, "run_times": {"relaxation_and_ground_state": ["The learned potential PET-OMat, first guess at the structure, which DFT may not use (4 atoms): 8 s on 4 vCPUs (AMD EPYC).", "r²SCAN single point, 11 runs: from 4 s (4 atoms, 588 k-points, light settings) to 17 s (8 atoms, 294 k-points, spin-polarised, light settings) on 4 vCPUs, summing to 98 s.", "r²SCAN single point, 2 runs (spin-polarised): 24 s (16 atoms, 256 k-points, light settings) and 34 s (8 atoms, 2,025 k-points) on 16 vCPUs.", "r²SCAN relaxation (4 atoms, 640 k-points, spin-polarised, 5 steps): 10 s on 4 vCPUs (AMD EPYC).", "r²SCAN relaxation, 3 runs (spin-polarised): from 14 s (4 atoms, 4,050 k-points, 4 steps) to 32 s (4 atoms, 3,744 k-points, 4 steps) on 16 vCPUs, summing to 68 s.", "r²SCAN single point, 3 runs (8 atoms, spin-polarised, light settings): from 2.1 min to 2.3 min (both of those: 320 k-points) on 4 vCPUs (Intel Xeon), summing to 6.6 min.", "r²SCAN single point with band energies (4 atoms, 4,050 k-points, bands at 322 k-points, spin-polarised): 21 s on 16 vCPUs (Intel Xeon).", "Together these used 73 vCPU-minutes."]}}